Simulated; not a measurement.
{"formula": "AgCuF3", "space_group": "P-1", "property": "band gap and magnetic moments under pressure", "method": {"name": "r²SCAN, from cells of slightly less and more volume with the shape and atoms relaxed, at 0 K", "program": "dft", "known_error": "In our tests of r²SCAN on nine mostly stiff crystals without moments, the gap's dE/d ln V was on average 1.0 eV from the measured one and its dE/dP 7 meV per GPa, though a soft crystal's error per GPa can be many times that, and those tests say nothing of a magnet's slopes."}, "notes": ["The remaining notes are on the crystal's structure and ground state.", "r²SCAN can choose the wrong magnetic order, or give one to a crystal that really has none."], "caution": "The crystal's structure or ground state is in some doubt; see the notes after the results.", "structure": {"cell": {"a": 5.555, "b": 5.553, "c": 8.08, "alpha": 89.14, "beta": 89.39, "gamma": 85.64}, "sites": [["Ag", "2i", 0.0338, 0.503, 0.2502], ["Ag", "2i", 0.4649, 0.0121, 0.7503], ["Cu", "1a", 0, 0, 0], ["Cu", "1b", 0, 0, 0.5], ["Cu", "1e", 0.5, 0.5, 0], ["Cu", "1h", 0.5, 0.5, 0.5], ["F", "2i", 0.0268, 0.9228, 0.7276], ["F", "2i", 0.1866, 0.2673, 0.9648], ["F", "2i", 0.2336, 0.3127, 0.5354], ["F", "2i", 0.2858, 0.7868, 0.4514], ["F", "2i", 0.2922, 0.7917, 0.0443], ["F", "2i", 0.4946, 0.4202, 0.2278]], "relaxed_in": "r²SCAN", "starting_structure": "a calculated one from the Materials Project"}, "values": {"gap_slope_with_pressure_meV_per_GPa": -47.1, "gap_slope_with_log_volume_eV": 3.45, "least_direct_gap_slope_with_log_volume_eV": 3.44, "log_moment_slope_with_log_volume": 0.05, "hydrostatic_bulk_modulus_GPa": 73.2}, "ground_state": {"method": "r²SCAN", "program": "dft", "energy_above_hull_meV_per_atom": 0, "band_gap_eV": 1.34, "magnetic_order": "antiferromagnetic"}, "notes_on_the_results": {"notes": ["With 2% less and more volume (steps of 0.02 in ln V), and the shape and atoms relaxed, in the same magnetic order, the pressure changes by +1.59 and −1.34 GPa, which is a bulk modulus of 73.2 GPa. Each 1% of volume changes a by 0.38%, b by 0.24% and c by 0.40%, and the angles too.", "The r²SCAN gap changes by −68 meV when squeezed and by +69 meV when stretched, so dE/d ln V is 3.45 eV and dE/dP is −47.1 meV per GPa.", "The least direct gap changes by −67 meV when squeezed and by +71 meV when stretched, so its dE/d ln V is 3.44 eV and its dE/dP is −47.0 meV per GPa.", "The integral of the spin density's size, which is 0.19 μB per atom, changes by −0.12% when squeezed and by +0.09% when stretched, so d ln m/d ln V is 0.05.", "The remaining notes are on the crystal's structure and ground state.", "Without a U, the gap in r²SCAN of a compound with moments on an open d shell can be several times too narrow."]}, "run_times": {"this_property": ["r²SCAN relaxation in a fixed cell, 11 runs (40 atoms, 90 k-points, spin-polarised): from 92 s (1 step) to 4.8 min (4 steps) on 16 vCPUs (AMD EPYC), summing to 33 min.", "r²SCAN single point with band energies, 3 runs (40 atoms, 90 k-points, bands at 59 k-points, spin-polarised): 81 s to 1.8 min each on 16 vCPUs (AMD EPYC), summing to 4.7 min.", "Together these used 10 vCPU-hours."]}}